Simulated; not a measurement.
{"formula": "K7Au3O2", "space_group": "I4/mmm", "property": "Bader charges", "method": {"name": "r²SCAN, with Bader's analysis of the density", "program": "our DFT code", "known_error": "In our tests on over 100 crystals, our DFT code's and VASP's mean charges of an element differed by 0.01 e in the median, and by about 0.3 e at most, in perchlorates, where our DFT code's match a calculation with all the electrons."}, "notes": ["A Bader charge is not an oxidation state: in a salt it's usually smaller, and in an alloy it also counts how the atoms share the space.", "Our own script averages the atoms' charges, and gives any maximum of the density on a bond between two like atoms of a non-metal or metalloid to those atoms.", "The values leave out spin–orbit coupling.", "The remaining notes are on the crystal's structure and ground state.", "In an intermetallic compound, boride, carbide or silicide of a transition metal, the gap in r²SCAN can be too wide as well as too narrow."], "structure": {"cell": {"a": 5.206, "c": 26.948}, "sites": [["K", "2a", 0, 0, 0], ["K", "4e", 0, 0, 0.1922], ["K", "8g", 0, 0.5, 0.0957], ["Au", "2b", 0, 0, 0.5], ["Au", "4e", 0, 0, 0.317], ["O", "4e", 0, 0, 0.0978]], "relaxed_in": "r²SCAN", "starting_structure": "a calculated one from the Alexandria database"}, "values": {"mean_charges_e": {"K": 0.78, "Au": -0.84, "O": -1.48}, "mean_basin_volumes_Å3": {"K": 22.5, "Au": 54.3, "O": 20.9}}, "ground_state": {"method": "r²SCAN", "program": "our DFT code", "energy_above_hull_meV_per_atom": 20, "magnetic_order": "none"}, "run_times": {"this_property": ["Our DFT code, r²SCAN single point with Bader charges (12 atoms, 100 k-points): 34 s on 4 vCPUs (Intel Xeon)."]}}